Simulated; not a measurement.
{"formula": "SrAgAs", "space_group": "P6_3/mmc", "property": "orbital make-up of the electronic states", "method": {"name": "r²SCAN, with Löwdin's projections of the states", "program": "our DFT code", "known_error": "In our tests on 61 crystals, our DFT code and VASP agreed within 0.05 eV on a centre and 1 point on a share nine times in ten, but another choice of orbitals often changes a share by 10 to 60% of itself, and typically moves a centre by 0.1 eV, or by 0.3 for an early metal's d and 0.7 for a metal's p."}, "notes": ["Our DFT code projects the states on free atoms' orbitals, made orthogonal by Löwdin's method, and our own script averages over energy, so counts and shares are approximate.", "A shell's centre is the mean energy of the middle 80% of its filled states, over all its element's atoms, and its marks are the means around their 10% and 90% points. Its count includes its share of the bonds, so a formally empty shell has one too.", "Energies are from the valence-band top, and states are counted down to −12 eV, or −17 for As 4s and As 4p. A shell may have gaps between its marks, so its centre is a mean and needn't be a level. Weight in a distant band can pull a mark far out, and the centre too.", "The shares of the highest filled and the lowest empty state are means over any states that are degenerate with them. Those within 0.3 eV can differ, since a flatter band nearby can outweigh that state.", "The empty d shell of Sr is projected on for the shares, and not for the counts.", "The d shell of Sr is wide enough to take in part of the neighbours' states, so its weight in the filled states can be too high."], "caution": "Some of these results are doubtful; see the notes after them.", "values": {"filled_shells": {"Ag 4d": {"electrons_per_atom": 9.9, "centre_eV": -5.46, "lower_mark_eV": -6.0, "upper_mark_eV": -4.3}, "As 4s": {"electrons_per_atom": 1.8, "centre_eV": -11.21, "lower_mark_eV": -11.5, "upper_mark_eV": -7.9}, "As 4p": {"electrons_per_atom": 4.7, "centre_eV": -2.76, "lower_mark_eV": -5.8, "upper_mark_eV": -1.4}}, "shares_within_0.3_eV_of_the_valence_band_top_percent": {"As 4p": 72, "Ag 4d": 15, "Sr 4d": 7, "the rest": 5}, "shares_within_0.3_eV_of_the_conduction_band_bottom_percent": {"As 4s": 36, "As 4p": 9, "Sr 4d": 5, "Ag 4d": 2, "the rest": 48}, "shares_of_the_highest_filled_state_percent": {"As 4p": 79, "Ag 4d": 16, "the rest": 5}, "shares_of_the_lowest_empty_state_percent": {"As 4s": 43, "Ag 4d": 2, "Sr 4d": 2, "the rest": 53}}, "structure": {"cell": {"a": 4.537, "c": 8.383}, "sites": [["Sr", "2a", 0, 0, 0], ["Ag", "2c", "1/3", "2/3", 0.25], ["As", "2d", "1/3", "2/3", 0.75]], "relaxed_in": "r²SCAN", "starting_structure": "a calculated one from the Open Quantum Materials Database"}, "ground_state": {"method": "r²SCAN", "program": "our DFT code", "energy_above_hull_meV_per_atom": 0, "magnetic_order": "none"}, "notes_on_the_results": {"notes": ["At the conduction-band bottom the band is so light that few k-points lie near it, so the shares within 0.3 eV of it may be off by 10 points.", "The rest of the states lies in shells that aren't named, such as most elements' outer s, or in no orbital, as between the atoms. At the conduction-band bottom it is so large that the named shells are a poor description. Most metals' empty p shells aren't projected on, so their neighbours' counts and shares take in part of that weight.", "The remaining notes are on the crystal's structure and ground state.", "The crystal's relaxation began in space group Pnma with 12 atoms in the primitive cell, and ended within 0.03 Å of the higher symmetry of space group P6_3/mmc.", "Learned potentials relaxed some other structures of this formula and put them higher, and DFT didn't calculate them, so one may still be lower.", "In r²SCAN, a gap as narrow as this crystal's is often half the real one, or less."]}, "run_times": {"this_property": ["Our DFT code, r²SCAN single point with density of states, 2 runs (6 atoms, 256 k-points, 1,372-point k-mesh for the density of states): 19 to 22 s each on 4 vCPUs (AMD EPYC).", "Of these, the runs added for the analysis of the shells (methods run: r²SCAN) used 76 vCPU-seconds.", "Of these, the runs added for the analysis of the band edges (methods run: r²SCAN) used 88 vCPU-seconds.", "A calculation may also rest on runs that weren't added for it."]}}